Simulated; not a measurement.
{"formula": "PbSe", "space_group": "Fm-3m", "property": "vacancy", "of": {"defect": "Pb vacancy", "charge": 0}, "method": {"name": "r²SCAN+rVV10 supercell, relaxed in a fixed cell", "program": "dft", "known_error": "In 25 pure metals the vacancy's energy was 0.3 eV from the measured one on average and up to 1.1 eV off, and five vacancies other than O's in compounds with a gap were 0.2 to 1.1 eV too low; no alloy or metallic compound was checked, and of magnetic compounds only two oxides, whose O vacancies were 0.3 and 0.9 eV too high."}, "notes": ["It is in a supercell of 64 atoms that repeats every 12.3 Å.", "In the compound the chemical potential of Pb is at most its element's, and wherever it is lower, the vacancy costs less by as much.", "This functional tends to spread holes that may really be localised, with a distortion and a deep level, and no starting structure was made to localise a single one.", "Only the neutral defect was calculated, though in a crystal with a gap a charged one may cost less.", "The values leave out spin–orbit coupling.", "The remaining notes are on the crystal's structure and ground state.", "Without spin–orbit coupling, the gap in r²SCAN+rVV10 of a compound of Pb, Bi or Po can be far wider than the real one, as it is in PbTe and Bi₂Te₃.", "With spin–orbit coupling a gap in r²SCAN+rVV10 is usually too narrow, so it needn't be nearer the real one than the gap without."], "caution": "Some of these results are doubtful; see the notes after them.", "values": {"formation_energy_with_its_atom_put_in_its_element_eV": 1.99, "the_same_with_no_atom_moved_eV": 2.36, "element_as": "fcc Pb (space group Fm-3m)", "change_of_net_moment_muB": 0.0}, "structure": {"cell": {"a": 6.14}, "sites": [["Pb", "4a", 0, 0, 0], ["Se", "4b", 0.5, 0.5, 0.5]], "relaxed_in": "r²SCAN+rVV10", "starting_structure": "a measured one from the Crystallography Open Database"}, "ground_state": {"method": "r²SCAN+rVV10", "program": "dft", "energy_above_hull_meV_per_atom": 0, "magnetic_order": "none"}, "notes_on_the_results": {"notes": ["Relaxing moves the nearest atoms: 6 Se by 0.04 Å outwards.", "The crystal's gap in r²SCAN+rVV10 is 0.56 eV, and the vacancy leaves 2.0 holes in the valence band or near it. Electrons or holes crowd the band of so small a cell, and an estimate of that, 0.58 eV, has been taken off the energy. Even so, the vacancy's energy can lie 0.5 eV from a lone one's.", "A learned potential (PET-OMat) gave DFT its first guess, and found no other low minimum by pushing the atoms around this vacancy. A further starting structure for DFT had a new bond between two of the vacancy's anions. That gave no clearly lower form. Also relaxed: the same site from a starting structure with bonded anions, 0.98 eV higher (its largest move is Se's 1.01 Å and its shortest new contact is Se–Se at 2.41 Å).", "The remaining notes are on the crystal's structure and ground state.", "An estimate puts this formula's other structure higher. It rests on a stored DFT result in the DFT code's r²SCAN+rVV10."]}, "run_times": {"this_property": ["The learned potential PET-OMat, relaxations of a supercell with a vacancy (63 atoms, 1 defect position): 23 s on 16 vCPUs (Intel Xeon).", "r²SCAN+rVV10 relaxation in a fixed cell, 3 runs (2×2×2 k-mesh): from 40 s (63 atoms, 4 steps) to 86 s (63 atoms, 7 steps) on 16 vCPUs (AMD EPYC), summing to 2.9 min.", "r²SCAN+rVV10 single point, 6 runs (63 atoms): from 32 s (3×3×3 k-mesh) to 86 s (2×2×2 k-mesh, spin-polarised) on 16 vCPUs (AMD EPYC), summing to 5.7 min.", "r²SCAN+rVV10 single point, 2 runs (2 atoms): 4 s (256 k-points) and 6 s (864 k-points) on 4 vCPUs.", "Together these used 2.4 vCPU-hours.", "Its runs, timed or not, include those on the perfect crystal, but not any shared ones behind its element's energy."]}}